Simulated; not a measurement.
{"formula": "Sc3Mg3Pd2Au", "space_group": "P-62m", "property": "plasma frequency and Fermi velocity", "method": {"name": "r²SCAN", "program": "The DFT code and BoltzTraP2 26.3.1", "known_error": "In our tests on 28 metals, its plasma frequencies missed the measured ones by 13% in the median and were mostly too high, most of all in the magnets Fe and FeSn, at 1.7 and 2.6 times the measured."}, "notes": ["BoltzTraP2 interpolated the bands from 252 irreducible k-points. The sums over the Fermi surface are at 300 K, without spin–orbit coupling. The plasma frequency is Drude's, unscreened. All electrons are taken to have one mean free path λ, which isn't calculated. Correlations that make electrons heavier are left out."], "values": {"plasma_frequency_eV": 3.37, "rms_fermi_velocity_1e5_m_per_s": 3.28, "resistivity_times_mean_free_path_1e-16_ohm_m2": 16.6, "lowest_plasma_frequency_eV": 2.49, "highest_plasma_frequency_eV": 4.66, "resistivity_times_mean_free_path_along_best_axis_1e-16_ohm_m2": 8.8, "resistivity_times_mean_free_path_along_worst_axis_1e-16_ohm_m2": 29.6}, "structure": {"cell": {"a": 7.161, "c": 3.956}, "sites": [["Sc", "3f", 0.4116, 0, 0], ["Mg", "3g", 0.7436, 0, 0.5], ["Pd", "2d", "1/3", "2/3", 0.5], ["Au", "1a", 0, 0, 0]], "relaxed_in": "r²SCAN", "starting_structure": "a calculated one from the Open Quantum Materials Database"}, "ground_state": {"method": "r²SCAN", "program": "dft", "energy_above_hull_meV_per_atom": 29, "magnetic_order": "none"}, "notes_on_the_results": {"notes": ["The plasma frequency is 2.49 eV in the ab plane and 4.66 along c, with a root mean square of 3.37. On their own k-mesh, these sums have 0.79 states per eV and atom at the Fermi level.", "The resistivity times λ is 29.6 × 10⁻¹⁶ Ω m² in the ab plane and 8.80 along c, with a harmonic mean of 16.6."]}, "run_times": {"this_property": ["r²SCAN single point with band energies, 2 runs (9 atoms, 360 k-points): 20 s (bands at 56 k-points) and 24 s (bands at 108 k-points) on 4 vCPUs (AMD EPYC).", "r²SCAN single point with band energies, 3 runs (9 atoms, 360 k-points): from 12 s (bands at 252 k-points) to 17 s (bands at 320 k-points) on 16 vCPUs (AMD EPYC), summing to 45 s.", "BoltzTraP2, band interpolation and Boltzmann transport, 3 runs (9 atoms, 7 bands): from 5 s (56 irreducible k-points) to 5 s (252 irreducible k-points) on 4 vCPUs (AMD EPYC), summing to 15 s.", "Together these used 16 vCPU-minutes."]}}